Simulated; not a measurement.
{"formula": "V2O5", "space_group": "P2_1/m", "property": "Seebeck coefficient against doping and temperature", "of": {"carriers": "electrons"}, "method": {"name": "Boltzmann equation at a constant relaxation time, on r²SCAN's bands with spin–orbit coupling and without rVV10", "program": "The DFT code and BoltzTraP2 26.3.1"}, "notes": ["BoltzTraP2 interpolated the bands from 387 k-points that symmetry leaves distinct, and misses further points near the edges by about 1 meV.", "Each mass is that of one parabolic band with as many electrons and the same conductivity or Seebeck coefficient.", "While one sign of carrier conducts, the coefficient depends on how the relaxation time changes with energy, and not on its length. The second set of values has scattering in proportion to the density of states, which in doped crystals missed measurements by more, nearly always falling short, and sometimes had the wrong sign.", "The highest power factor is sought among the dopings of 10¹⁷ to 10²¹ per cm³ that give the coefficient the carriers' own sign, and leave the Fermi level within 0.5 eV of the gap.", "Doping only moves the Fermi level in the static crystal's bands, which is crude at 10²¹ per cm³. Phonon drag and polarons are left out, and whether the crystal can be so doped or so heated isn't calculated.", "The remaining notes are on the crystal's structure and ground state.", "The measured crystal that matches it was made under high pressure, and may be only metastable at normal pressure.", "A real form can lie above another if it is made at high pressure or temperature. DFT can also misrank two forms, as r²SCAN puts rutile above anatase, and hcp Co above bcc.", "The gap in r²SCAN+rVV10 is typically 20 to 30% too narrow, by our tests."], "caution": "Some of these results are doubtful; see the notes after them.", "structure": {"cell": {"a": 6.261, "b": 3.537, "c": 7.043, "beta": 90.46}, "sites": [["V", "2e", 0.1953, 0.25, 0.4002], ["V", "2e", 0.742, 0.25, 0.2181], ["O", "2e", 0.0369, 0.25, 0.1983], ["O", "2e", 0.261, 0.25, 0.6958], ["O", "2e", 0.4397, 0.25, 0.3242], ["O", "2e", 0.6765, 0.25, 0.0038], ["O", "2e", 0.8542, 0.25, 0.5325]], "relaxed_in": "r²SCAN+rVV10", "starting_structure": "a measured one from the Crystallography Open Database"}, "values": {"net_doping_per_cm3": [1e+18, 1e+19, 1e+20, 1e+21], "seebeck_coefficient_microvolt_per_K": {"300 K": [-592, -394, -198, -63], "600 K": [-674, -475, -280, -111], "900 K": [-723, -525, -328, -145]}, "seebeck_coefficient_with_scattering_by_density_of_states_microvolt_per_K": {"300 K": [-567, -369, -174, -18], "600 K": [-628, -430, -232, -59], "900 K": [-672, -473, -276, -94]}, "seebeck_coefficient_by_axis_microvolt_per_K": {"best conducting": {"300 K": [-592, -393, -198, -61], "600 K": [-673, -475, -279, -112], "900 K": [-726, -528, -331, -150]}, "second": {"300 K": [-592, -394, -199, -67], "600 K": [-674, -476, -280, -107], "900 K": [-716, -518, -320, -129]}, "third": {"300 K": [-556, -359, -180, -72], "600 K": [-680, -482, -291, -110], "900 K": [-724, -527, -330, -136]}}, "conductivity_over_relaxation_time_1e18_per_ohm_m_s": {"300 K": [0.024, 0.24, 2.3, 19], "600 K": [0.021, 0.21, 2.1, 18], "900 K": [0.019, 0.19, 1.8, 16]}, "conductivity_over_relaxation_time_by_axis_1e18_per_ohm_m_s": {"best conducting": {"300 K": [0.051, 0.51, 5.0, 41], "600 K": [0.046, 0.46, 4.5, 38], "900 K": [0.04, 0.4, 4.0, 35]}, "second": {"300 K": [0.02, 0.2, 1.9, 17], "600 K": [0.018, 0.18, 1.8, 15], "900 K": [0.015, 0.15, 1.5, 13]}, "third": {"300 K": [0.00022, 0.0022, 0.018, 0.21], "600 K": [0.00018, 0.0018, 0.018, 0.17], "900 K": [0.00016, 0.0016, 0.016, 0.15]}}, "undoped_seebeck_coefficient_microvolt_per_K": {"900 K": -708}, "undoped_seebeck_coefficient_with_scattering_by_density_of_states_microvolt_per_K": {"900 K": -972}, "undoped_seebeck_coefficient_by_axis_microvolt_per_K": {"best conducting": {"900 K": -735}, "second": {"900 K": -823}, "third": {"900 K": 1000}}, "undoped_conductivity_over_relaxation_time_1e18_per_ohm_m_s": {"900 K": 0.00023}, "undoped_conductivity_over_relaxation_time_by_axis_1e18_per_ohm_m_s": {"best conducting": {"900 K": 0.0005}, "second": {"900 K": 0.00018}, "third": {"900 K": 2e-05}}, "undoped_carriers_of_each_sign_per_cm3": {"900 K": 1e+16}, "fermi_level_above_the_conduction_band_bottom_eV": {"300 K": [-0.12, -0.06, 0.01, 0.15], "600 K": [-0.29, -0.17, -0.04, 0.13], "900 K": [-0.48, -0.3, -0.12, 0.1]}, "conductivity_mass_in_electron_masses": {"300 K": [1.2, 1.2, 1.2, 1.5], "600 K": [1.3, 1.3, 1.3, 1.6], "900 K": [1.5, 1.5, 1.5, 1.7]}, "seebeck_mass_in_electron_masses": {"300 K": [2.1, 2.1, 2.0, 2.1], "600 K": [2.0, 2.0, 2.0, 2.0], "900 K": [2.0, 2.0, 2.0, 1.9]}, "highest_power_factor_over_relaxation_time_1e10_W_per_m_K2_s": {"300 K": 9.5, "600 K": 23, "900 K": 34}, "doping_at_that_power_factor_per_cm3": {"300 K": 2e+20, "600 K": 5e+20, "900 K": 7e+20}, "seebeck_coefficient_at_that_power_factor_microvolt_per_K": {"300 K": -161, "600 K": -150, "900 K": -167}, "gap_of_these_bands_eV": 1.8}, "ground_state": {"method": "r²SCAN+rVV10", "program": "dft", "energy_above_hull_meV_per_atom": 16, "magnetic_order": "none"}, "notes_on_the_results": {"notes": ["The bands have a gap of 1.80 eV, against a gap of 1.80 eV without spin–orbit coupling.", "Within 0.3 eV of their bottom, the conduction bands have minima at the zone-boundary point k = (0, 0, 0.5) (one valley) and at Γ (one valley, 0.12 eV higher). Here k is in the reciprocal axes of the conventional cell. Valleys with a barrier of under 15 meV between them count as one.", "The undoped values hang on the gap, and the coefficient above all on the assumption that electrons and holes have the same relaxation time. At 900 K they hold only for a perfect crystal, since a real one's defects can outnumber so few carriers. At 900 K the coefficient can be tens of μV/K off, since the sums count no state over 18 kT from the Fermi level. At 300 and 600 K the gap is too wide for the sums to give them.", "The values without an axis are for grains of all orientations side by side. In so low a symmetry the axes are the conductivity's principal ones, which are found anew at each doping and temperature. It can conduct under 5% as well along the third as it does at best, so the coefficient there is of little use.", "The remaining notes are on the crystal's structure and ground state.", "The crystal lies 16 meV per atom above another structure of this formula, one from our own calculations in space group P4/n."], "on_the_method": {"known_error": "In our only tests with gaps over 1 eV in r²SCAN, on three oxides and TiCoSb, whose gaps reach 2.2 eV, it fell short of all 14 measured coefficients, typically by a third."}}, "run_times": {"this_property": ["r²SCAN single point, 2 runs (14 atoms): 8 s (60 k-points) and 17 s (252 k-points) on 4 vCPUs.", "r²SCAN single point with band energies (14 atoms, 60 k-points, bands at 137 k-points): 7 s on 16 vCPUs (AMD EPYC).", "r²SCAN single point with band energies, 3 runs (14 atoms, 60 k-points): from 6 s (bands at 10 k-points) to 11 s (bands at 65 k-points) on 4 vCPUs (AMD EPYC), summing to 26 s.", "r²SCAN+SOC single point with band energies, 3 runs (14 atoms, 60 k-points): from 15 s (bands at 80 k-points) to 22 s (bands at 211 k-points) on 16 vCPUs (AMD EPYC), summing to 56 s.", "BoltzTraP2, band interpolation and Boltzmann transport (14 atoms, 11 bands, 387 irreducible k-points): 7 s on 4 vCPUs (AMD EPYC).", "BoltzTraP2, band interpolation and search for valleys (14 atoms, 11 bands, 387 irreducible k-points): 4 s on 4 vCPUs (AMD EPYC).", "Together these used 21 vCPU-minutes."]}}